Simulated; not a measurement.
{"formula": "CuSO4", "space_group": "Pnma", "property": "the electronic and static permittivities, Born charges and optical vibrations at Γ", "method": {"name": "the dielectric response, starting from the crystal as relaxed in r²SCAN0", "program": "our DFT code", "run_in": "r²SCAN, with HSE06's ε∞", "as_run": ["A magnet's response isn't set up here in r²SCAN0, so the crystal was relaxed again in r²SCAN. Its cell is then 1.6% larger, and its gap on the k-mesh is 1.16 eV."], "in_general": "Perturbation theory gives the electronic permittivity and, except in most magnets, the Born charges. Where it can't take the ground state's functional, another stands in. Harmonic vibrations give the ions' part. Against measurements, r²SCAN's electronic permittivity was typically 5% off (HSE06's 2%), at worst 31% high or 66% low, and the top frequency 3%. Across 120 crystals, r²SCAN's static permittivity was typically 4% off below 20, and 21% above. Our DFT code gives the electrons' response and force constants. A repeat uses VASP. Our own scripts take slopes where runs give only forces or Berry phases, impose symmetry and sum rules, find the modes, and apply Gonze and Lee's formulas.", "caveats": ["Our DFT code calculated the vibrations at Γ and the Born charges in r²SCAN, from the forces and the Berry phases with atoms moved, for the relaxed crystal, in its magnetic order. Perturbation theory here doesn't take that functional with spin, so the electronic permittivity is HSE06's, on the same structure. In our tests HSE06's electronic permittivity was 5% below the measured one in MnO, and 7 to 25% below PBEsol+U's in four oxides."]}, "notes": ["A magnet's response isn't set up here in r²SCAN0, so the crystal was relaxed again in r²SCAN. Its cell is then 1.6% larger, and its gap on the k-mesh is 1.16 eV.", "Our DFT code calculated the vibrations at Γ and the Born charges in r²SCAN, from the forces and the Berry phases with atoms moved, for the relaxed crystal, in its magnetic order. Perturbation theory here doesn't take that functional with spin, so the electronic permittivity is HSE06's, on the same structure. In our tests HSE06's electronic permittivity was 5% below the measured one in MnO, and 7 to 25% below PBEsol+U's in four oxides."], "structure": {"cell": {"a": 8.377, "b": 6.661, "c": 4.809}, "sites": [["Cu", "4a", 0, 0, 0], ["S", "4c", 0.183, 0.25, 0.4504], ["O", "4c", 0.1286, 0.25, 0.7354], ["O", "4c", 0.3623, 0.25, 0.439], ["O", "8d", 0.1316, 0.0679, 0.3085]], "relaxed_in": "r²SCAN0", "starting_structure": "a measured one from the Crystallography Open Database"}, "values": {"electronic_permittivity": "3.0 (in HSE06, on the structure from r²SCAN)", "static_permittivity": 7.2, "refractive_index": "1.732 (in HSE06, on the structure from r²SCAN)", "birefringence": "0.022 (in HSE06, on the structure from r²SCAN)", "lowest_optical_vibration_at_Γ_in_cm⁻¹": "74 (in r²SCAN)", "highest_vibration_at_Γ_without_the_longitudinal_shift_in_cm⁻¹": "1194 (in r²SCAN)", "highest_vibration_at_Γ_with_the_longitudinal_shift_in_cm⁻¹": 1294}, "notes_on_the_results": {"notes": ["Electronic permittivity ε∞, with the ions held: 3.03 along a, 3.02 along b and 2.95 along c, with a mean of 3.00. Well below the gap and above the vibrations, the mean gives a refractive index of 1.732, and the birefringence is 0.022.", "Born charges in e, as means over directions: Cu +2.32 (principal values +1.96, +2.35 and +2.64), S +4.15 (principal values +3.80, +3.91 and +4.75), O1 −1.56 (principal values −2.56, −1.17 and −0.96), O2 −1.72 (principal values −3.01, −1.36 and −0.79), O3 −1.59 (principal values −2.99, −0.94 and −0.85).", "Static permittivity, with the ions free and the cell held: 7.85 along a, 7.17 along b and 6.68 along c, with a mean of 7.23. Of the 4.23 that the ions add to the mean, 0.59 comes from the vibration at 140 cm⁻¹ (kinetic energy 58% Cu and 36% O), 0.51 from that at 155 cm⁻¹ (79% Cu and 18% O) and 0.40 from that at 80 cm⁻¹ (91% Cu). The polar vibrations' mean frequency, weighted by what each adds and taken over inverse squares, is 163 cm⁻¹. That leaves out those under 80 cm⁻¹, which together add only 0.10.", "Optical vibrations at Γ, without the longitudinal shift, run from 74 to 1194 cm⁻¹, and number 69. The lowest one's kinetic energy is 95% Cu, and the highest one's 55% O and 44% S. With the field that a long polar wave brings, the highest frequency in any direction is 1294 cm⁻¹.", "For comparison, the crystal was relaxed again and calculated wholly in PBEsol, with a U of 7 eV on Cu. Its volume there is the same. That gives a mean electronic permittivity of 3.76 and a static one of 8.65, with the lowest vibration at 62 cm⁻¹."]}, "run_times": {"this_calculation": ["Our DFT code, r²SCAN single point (24 atoms, 36 k-points, spin-polarised): 22 s on 4 vCPUs (AMD EPYC).", "Our DFT code, r²SCAN single point (24 atoms, 144 k-points, spin-polarised): 32 s on 16 vCPUs (Intel Xeon).", "Our DFT code, r²SCAN relaxation (24 atoms, 36 k-points, spin-polarised, 9 steps): 71 s on 16 vCPUs (Intel Xeon).", "Our DFT code, r²SCAN single point with band energies, 3 runs (24 atoms, 144 k-points, spin-polarised): from 27 s (bands at 9 k-points) to 37 s (bands at 96 k-points) on 16 vCPUs (AMD EPYC), summing to 95 s.", "Our DFT code, r²SCAN finite-difference Γ-point phonons with their ground state (24 atoms, 90 k-points, spin-polarised): 28 min on 16 vCPUs (Intel Xeon).", "Our DFT code, r²SCAN single point with Berry-phase polarisation, 22 runs (24 atoms, 240 k-points, spin-polarised): 89 s to 6.8 min each on 16 vCPUs, summing to 92 min.", "Our DFT code, HSE06 single point (24 atoms, 36 k-points, spin-polarised): 5.2 min on 16 vCPUs (Intel Xeon).", "Our DFT code, HSE06 DFPT permittivity and Born charges with their ground state (24 atoms, 36 k-points, spin-polarised): 31 min on 32 vCPUs (Intel Xeon).", "Our DFT code, PBEsol+U single point, 4 runs (24 atoms, spin-polarised): from 9 s (24 k-points, light settings) to 32 s (36 k-points) on 4 vCPUs (AMD EPYC), summing to 73 s.", "Our DFT code, PBEsol+U single point (24 atoms, 144 k-points, spin-polarised): 16 s on 16 vCPUs (AMD EPYC).", "Our DFT code, PBEsol+U search for the lowest filling of the orbitals, 2 runs (24 atoms, 12 k-points, spin-polarised, light settings): 5 to 37 s each on 4 vCPUs (AMD EPYC).", "Our DFT code, PBEsol+U relaxation (24 atoms, 36 k-points, spin-polarised, 7 steps): 36 s on 16 vCPUs (AMD EPYC).", "Our DFT code, PBEsol+U single point with band energies, 3 runs (24 atoms, 144 k-points, spin-polarised): from 26 s (bands at 96 k-points) to 53 s (bands at 37 k-points) on 16 vCPUs, summing to 1.9 min.", "Our DFT code, PBEsol+U DFPT Γ-point phonons, permittivity and Born charges with their ground state (24 atoms, 60 k-points, 240-point k-mesh for the field's response in a reduced basis, spin-polarised): 60 min on 16 vCPUs (Intel Xeon).", "Together these used 68 vCPU-hours."]}}